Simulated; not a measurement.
{"step": "HCO* → CO* + H*", "face": "NiSi(111)", "about": "Part of a network of reactions for the thermal atomic layer deposition of NiSi on itself. The slab was cut from the crystal at rev-vdW-DF2's lattice (a = 5.156, b = 3.364, c = 5.600 Å), and is 8.2 Å thick, with its lowest 57% of atoms held and Ni and Si outermost. In rev-vdW-DF2 it had the lowest surface energy, by only 1 to 3%, of 39 endings of 9 low-index faces that aren't polar, each in its smallest cell, at chemical potentials midway between those of the film's equilibria with its two neighbouring solids. In rev-vdW-DF2's tests of this slab with Cl, CO and an adatom, a finer k-mesh than the energies' moved an energy of adsorption by up to 0.01 eV (0.8%), a wider cell (where the site was the same) by 0.009 eV (0.7%), and more held layers by 0.03 eV (2.3%), where the percentages are of those energies' mean size.", "method": "Plane-wave PAW DFT in our DFT code. rev-vdW-DF2 made the structures and vibrations, from starts that learned potentials proposed, and r²SCAN+rVV10, optB88-vdW and RPBE are single points on those structures. optB88-vdW is close kin to rev-vdW-DF2, so their agreement shows little, and RPBE has no dispersion, so it binds large fragments too weakly. A star marks what is adsorbed. Each fragment is alone in its cell on a clean face, where a film that grows is crowded and rough. Energies are electronic, with no zero-point energy unless they say so. The slab is Ni42Si48, with its lowest 51 atoms held, in a cell of 1.16 nm² by 25 Å, with a dipole correction. Its k-mesh is 2×2 shifted for structures and 3×3 shifted for energies, which are extrapolated from a Gaussian smearing of 0.2 eV. Each energy had a search for lower electronic states. rev-vdW-DF2's also tested for a magnet, and the other methods have spin only where it found one. Wavenumbers are with the slab held still, so by the reduced mass the stretch of a bond to one of its atoms is too low, by up to about half where that atom is much the lighter. Reactants and products are each at their lowest found, and apart, from runs that aren't among those timed here. Atoms count as bonded within 1.22 times the sum of their covalent radii plus 0.1 Å, and hollows of different stacking aren't told apart.", "search": "The learned potential PET-MAD began 18 scans and 40 guesses with the bonds half made, and refined the lowest, which it also tried at 24 other places. Another learned potential climbed from 32 copies of the lowest tops. DFT tried 2 of the lowest paths, and a lower one may exist. Moves between sites and conformers are taken to be faster than the step. One calculator jumped between all these structures, which is the likely cause of any warning on its trajectory's energy.", "known_errors": ["Against 15 barriers of small molecules on Ru, Rh, Ir and NiAl, derived from measurements (three are those of functionals that match molecular beams, one of them RPBE), the mean absolute error was 0.41 eV (46% of the mean size) in rev-vdW-DF2, 0.50 (55%) in r²SCAN+rVV10, 0.35 (39%) in optB88-vdW and 0.16 (18%) in RPBE. On average rev-vdW-DF2 put the 7 from the gas 0.56 eV (77%) too low, the 5 splittings on the surface 0.29 eV (31%) too low and the 3 recombinations 0.28 eV (22%) too high. In rev-vdW-DF2, 29 differences between them of over 0.2 eV (0.87 on average) were 58% off, and 86% had the right sign. So rev-vdW-DF2 missed our pass mark (0.2 eV and 25%, with differences under 50% off and 85% right in sign). RPBE met it. Trends between faces are barely tested. No measured case had a halogen, a precursor or a large ligand, or was on Mo or a silicide.", "A random 162 steps were searched again on PET-MAD alone, about three times as hard and from another seed. In rev-vdW-DF2 its top was over 0.1 eV lower (about 14% of a typical barrier) in 24, and that much higher in 11. Only 10 of the lower ones were converged saddles that lead to the products, and those were at most 0.5 eV lower.", "As a test of the program alone, VASP made r²SCAN+rVV10 single points on the same structures for 1099 steps of smaller fragments without spin. Its barriers differed from our DFT code's by a mean 0.004 eV (0.6% of their mean size), and by at most 0.03."], "outcome": "The top is a saddle that was converged on DFT's forces, with a negative curvature along its mode. DFT relaxations from its two sides gave the structures before and after it. Those could stop at 0.05 eV/Å, so either may be a shelf and no true minimum.", "top_above_the_reactants_eV": {"rev-vdW-DF2": 1.47, "r²SCAN+rVV10": 1.65, "optB88-vdW": 1.51, "RPBE": 1.28, "range": "0.37 eV, 25% of their mean size (0.18 eV without RPBE)"}, "reaction_energy_eV": {"rev-vdW-DF2": 0.51, "r²SCAN+rVV10": 0.63, "optB88-vdW": 0.48, "RPBE": 0.24, "range": "0.39 eV, 84% of their mean size (0.15 eV without RPBE)", "signs": "agree"}, "rates": {"about": "By transition-state theory, at kT/h over the highest in free energy of the top and the two sides, with no tunnelling, diffusion or count of equivalent paths. Where two fragments meet, a constant is per site, and is to be multiplied by both coverages. The adsorbate's atoms vibrate harmonically on a rigid slab, with imaginary modes and those under 50 cm⁻¹ raised to that, which understates the entropy of what is loosely bound.", "°C": [200, 300, 400], "forward": {"rev-vdW-DF2_zero_point_change_to_the_top_eV": -0.18, "rev-vdW-DF2_prefactor_over_the_top_at_300_°C_per_s": "1.1e+14", "log10_rate_constant_per_s": {"rev-vdW-DF2": [0.2, 2.7, 4.5], "r²SCAN+rVV10": [-1.7, 1.2, 3.2], "optB88-vdW": [-0.2, 2.4, 4.2], "RPBE": [2.2, 4.4, 5.9], "range": [3.9, 3.2, 2.7], "range_without_RPBE": [1.9, 1.5, 1.3]}}, "backward": {"rev-vdW-DF2_zero_point_change_to_the_top_eV": -0.07, "rev-vdW-DF2_prefactor_over_the_top_at_300_°C_per_s": "9.1e+12", "log10_rate_constant_per_s": {"rev-vdW-DF2": [3.4, 5.1, 6.3], "r²SCAN+rVV10": [2.9, 4.7, 5.9], "optB88-vdW": [2.7, 4.6, 5.8], "RPBE": [2.6, 4.4, 5.7], "range": [0.8, 0.7, 0.6], "range_without_RPBE": [0.7, 0.5, 0.5]}}}, "in_rev-vdW-DF2": {"apart": {"HCO*": "C to 2 Si; O to 1 Si", "CO*": "C to 2 Si", "H*": "H to 1 Si"}, "along_the_path": {"before": {"eV_against_the_top_on_the_structures_mesh": -0.26, "parting_C1–H2_Å": 1.13, "bonded": "C to 1 Si"}, "top": {"eV_against_the_top_on_the_structures_mesh": 0.0, "parting_C1–H2_Å": 1.49, "bonded": "C to 1 Si; H to 1 Si"}, "after": {"eV_against_the_top_on_the_structures_mesh": -0.71, "parting_C1–H2_Å": 3.02, "bonded": "C to 2 Si; H to 1 Si"}}, "at_the_top": {"bonds_to_the_slab_Å": {"C1–Si(s)": [1.99], "H2–Si(s)": [1.72]}, "own_bonds_Å": {"C1–O3": 1.18}, "bader_charge_e": -0.91, "bader_charges_e": {"C1": 0.41, "H2": -0.27, "O3": -1.06}, "work_function_eV": {"clean": 4.92, "with_it": 5.12}, "largest_move_of_a_slab_atom_Å": 0.23, "wavenumbers_cm-1": "716i 63 142 276 369 490 677 1257 1767", "structure_Å": "C1 0.00 0.00 1.40; H2 0.90 1.17 1.23; O3 -0.42 -0.21 2.49; Si(s) 0.52 -1.01 -0.24; Si(s) 1.91 1.76 -0.03"}}, "run_times": ["a search for a fragment's poses with the learned potential PET-MAD (93 atoms): 200 s on 16 vCPUs (AMD EPYC).", "a search for a step's saddles with the learned potential PET-MAD (93 atoms): 1,420 s on 16 vCPUs (AMD EPYC).", "rev-vdW-DF2 search for a saddle and its ends in our DFT code, with the learned potential PET-MAD choosing the steps (93 atoms): 1,034 s on 16 vCPUs (AMD EPYC).", "rev-vdW-DF2 relaxation of a slab in our DFT code (90 atoms): 40 s on 16 vCPUs (AMD EPYC).", "rev-vdW-DF2 single point on a slab in our DFT code, with a search for lower electronic states, 3 runs (90 to 93 atoms): 27 to 403 s each on 16 vCPUs (AMD EPYC).", "r²SCAN+rVV10 single point on a slab in our DFT code, with a search for lower electronic states, 2 runs (90 to 93 atoms): 126 to 149 s each on 16 vCPUs (AMD EPYC).", "optB88-vdW single point on a slab in our DFT code, with a search for lower electronic states, 2 runs (90 to 93 atoms): 44 to 75 s each on 16 vCPUs (AMD EPYC).", "RPBE single point on a slab in our DFT code, with a search for lower electronic states, 2 runs (90 to 93 atoms): 29 to 57 s each on 16 vCPUs (AMD EPYC).", "searches for saddles and their ends with a learned potential, and not DFT (93 atoms): 21 s on one shared H100.", "rev-vdW-DF2 force constants of an adsorbate by finite differences in our DFT code (93 atoms): 384 s on 16 vCPUs (AMD EPYC)."]}